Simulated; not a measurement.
{"formula": "MgO", "space_group": "Fm-3m", "property": "a calculation that gave no result", "of": {"calculation": "a search for hops in a learned potential", "settings": {"ion": "O", "by": "interstitial"}}, "method": {"name": "a search for hops in a learned potential, for the crystal as relaxed in r²SCAN", "program": "UPET 0.3.1, and the DFT code"}, "notes": ["The remaining notes are on the crystal's structure and ground state.", "The gap in r²SCAN is typically 20 to 30% too narrow, by our tests."], "caution": "The crystal's structure or ground state is in some doubt; see the notes after the results.", "structure": {"cell": {"a": 4.204}, "sites": [["Mg", "4a", 0, 0, 0], ["O", "4b", 0.5, 0.5, 0.5]], "relaxed_in": "r²SCAN", "starting_structure": "a measured one from the Crystallography Open Database"}, "ground_state": {"method": "r²SCAN", "program": "dft", "energy_above_hull_meV_per_atom": 0, "magnetic_order": "none"}, "notes_on_the_results": {"notes": ["No barrier is given for interstitial O, since the learned potential PET-MAD lets the extra O bond to another, as a neutral atom would and an ion wouldn't, so it may have missed the ion's own hops. So DFT had no sound path to calculate. The search ran in the learned potential PET-MAD, in a supercell of 54 atoms that repeats every 8.9 Å, with the crystal's lattice held. The interstitial and its saddles were then relaxed again in a cell of 324 atoms (15.4 Å), whose energies are given. The potential has no notion of charge. The interstitial is at (0.40, 0.40, 0.40), with 3 Mg at 1.91 Å and 1 O at 1.41 Å. Energies are counted from the interstitial's lowest form. The lowest hops are one of 0.70 Å along ⟨111⟩, with its saddle at 0.18 eV; one of 2.43 Å, at 1.06 eV; another of 2.43 Å, at 1.06 eV; one of 3.05 Å, at 1.07 eV; another of 3.05 Å, at 1.08 eV. Of 19 candidate hops, 11 were followed to a saddle, and 5 of those proved to be several hops in a row. As the potential relaxes them, without DFT, the hops that it followed to a saddle cross the crystal in all three directions at 1.06 eV. That figure doesn't count as a value. Every barrier, place, length and energy here, but the perfect crystal's, comes from structures that the learned potential relaxed and DFT didn't. In the supercell the potential has 1.09 eV for the saddle that limits its own easiest path, and on the same structures, with no atom moved, a second potential, PET-OMat, has 1.09 eV.", "The remaining notes are on the crystal's structure and ground state.", "Learned potentials relaxed some other structures of this formula and put them higher, and DFT didn't calculate them, so one may still be lower."]}, "run_times": {"this_calculation": ["The learned potential PET-MAD, relaxations and nudged elastic bands for an interstitial's hops (55 atoms, at least 11 paths, minima and saddles relaxed again with 325 atoms): 8.3 min on 16 vCPUs (AMD EPYC)."]}}